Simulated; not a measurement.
{"formula": "BaLa2PdO5", "space_group": "P4/mbm", "property": "lattice thermal conductivity", "of": {"temperature_K": 600}, "method": {"name": "the phonons' Boltzmann equation with three-phonon, four-phonon and isotope scattering, and wave-like tunnelling between branches, on forces from r²SCAN", "program": "The DFT code, phono3py 4.13 and FourPhonon 1.3, with our own scripts for the force constants", "known_error": "In our test of r²SCAN near 300 K on 7 crystals with such strongly damped phonons, it was typically a factor of 1.4 from the measured value, and mostly too low."}, "notes": ["The crystal is taken as perfectly ordered, and any mixing of its elements on one kind of site, as in a solid solution, would usually lower the conductivity, and greatly if their masses differ widely.", "The conductivity is a mean over directions, for the perfect lattice as it is at 0 K, whether or not that survives to this temperature.", "The force constants were fitted to the forces in 66 randomly displaced supercells, with Born charges found by perturbation theory with r²SCAN.", "The strongest bonds set the cubic forces' share, which says little of a loosely held atom.", "The carriers' medians are weighted by the heat that each mode carries, and that of the free path needn't be the product of the other two. These medians follow whichever modes still carry the heat, so more scattering can raise them.", "Branches are counted from the lowest at each wavevector.", "The phonons' mesh has 441 wavevectors, and a listed mode's share of the heat is that of all its equivalent wavevectors together. The modes nearest Γ also stand for the longer waves that the mesh misses, so their shares, and those of the lowest frequencies, depend on the mesh. The four-phonon rates are sampled at random, so the lifetime and share of a mode that is scattered mostly that way can be far off.", "Tunnelling between branches is in the conductivity, and is left out of the shares of the heat and of the medians.", "The grains' walls are taken to scatter every phonon.", "Wavevectors q are in the reciprocal axes of the conventional cell.", "The remaining notes are on the crystal's structure and ground state.", "In our tests on compounds of Rh, Ir, Pd, Pt or Au with oxygen or a halogen, the gap in r²SCAN was typically 30 to 50% narrower than HSE06's, which may itself be too wide."], "caution": "Some of these results are doubtful; see the notes after them.", "structure": {"cell": {"a": 6.886, "c": 5.939}, "sites": [["Ba", "2a", 0, 0, 0], ["La", "4h", 0.1747, 0.6747, 0.5], ["Pd", "2d", 0, 0.5, 0], ["O", "2b", 0, 0, 0.5], ["O", "8k", 0.3581, 0.8581, 0.2448]], "relaxed_in": "r²SCAN", "starting_structure": "a calculated one from the Open Quantum Materials Database"}, "values": {"conductivity_W_per_m_K": 1.5, "conductivity_by_axis_W_per_m_K": {"a": 1.5, "b": 1.5, "c": 1.6}, "isotopically_pure_conductivity_W_per_m_K": 1.5, "conductivity_in_100_nm_grains_W_per_m_K": 1.4, "frequency_below_which_heat_is_carried_in_100_nm_grains_cm-1": {"50%": 92, "90%": 374}, "percent_of_heat_by_the_lowest_three_branches_in_100_nm_grains": 44, "lattice_thermal_diffusivity_mm2_per_s": 0.61, "isochoric_heat_capacity_MJ_per_m3_K": 2.53, "heat_carriers": {"median_free_path_nm": 2.1, "median_speed_km_per_s": 2.3, "median_lifetime_ps": 1.3, "percent_of_heat_capacity_that_carries_half_the_heat": 2.3}, "frequency_below_which_heat_is_carried_cm-1": {"50%": 68, "90%": 358}, "percent_of_heat_by_frequency_cm-1": {"0 to 100": 57, "100 to 200": 21, "200 to 300": 9, "300 to 400": 5, "400 to 500": 1, "500 to 600": 5, "over 600": 2}, "percent_of_heat_by_branch": {"1": 14, "2": 19, "3": 17, "4": 1, "5": 1, "6": 1, "7 to 54": 48}, "modes_that_carry_the_most_heat": [{"branch": 3, "at": "q = (1/7, 0, 0)", "equivalent_wavevectors": 4, "frequency_cm-1": 35, "speed_km_per_s": 4.8, "lifetime_ps": 7.8, "percent_of_heat": 4.7}, {"branch": 2, "at": "q = (1/7, 0, 1/9)", "equivalent_wavevectors": 8, "frequency_cm-1": 27, "speed_km_per_s": 2.8, "lifetime_ps": 12, "percent_of_heat": 3.9}, {"branch": 3, "at": "q = (1/7, 0, 1/9)", "equivalent_wavevectors": 8, "frequency_cm-1": 46, "speed_km_per_s": 4.6, "lifetime_ps": 4.3, "percent_of_heat": 3.9}, {"branch": 3, "at": "q = (0, 0, 1/9)", "equivalent_wavevectors": 2, "frequency_cm-1": 34, "speed_km_per_s": 5.4, "lifetime_ps": 11, "percent_of_heat": 3.7}, {"branch": 2, "at": "q = (1/7, 0, 0)", "equivalent_wavevectors": 4, "frequency_cm-1": 20, "speed_km_per_s": 2.9, "lifetime_ps": 16, "percent_of_heat": 3.4}, {"branch": 1, "at": "q = (1/7, 0, 1/9)", "equivalent_wavevectors": 8, "frequency_cm-1": 25, "speed_km_per_s": 2.6, "lifetime_ps": 6.8, "percent_of_heat": 1.9}, {"branch": 1, "at": "q = (1/7, 0, 0)", "equivalent_wavevectors": 4, "frequency_cm-1": 17, "speed_km_per_s": 2.5, "lifetime_ps": 12, "percent_of_heat": 1.8}, {"branch": 3, "at": "q = (1/7, 1/7, 1/9)", "equivalent_wavevectors": 8, "frequency_cm-1": 56, "speed_km_per_s": 4.1, "lifetime_ps": 2.8, "percent_of_heat": 1.8}], "heat_capacity_weighted_anharmonic_linewidth_percent_of_frequency": 6.8, "cubic_forces_at_classical_thermal_displacements_percent_of_harmonic": 22, "four_phonon_percent_of_heat_carrying_phonons_scattering": 21, "tunnelling_percent_of_conductivity": 36}, "ground_state": {"method": "r²SCAN", "program": "dft", "energy_above_hull_meV_per_atom": 0, "magnetic_order": "none"}, "notes_on_the_results": {"notes": ["The conductivity would be 19% higher without four-phonon scattering, and unchanged in the relaxation-time approximation.", "Our own correction for the longest sound waves, which phono3py's mesh samples poorly, gives 8% of the conductivity.", "Tunnelling isn't calculated again for the mean values without four-phonon scattering, with one isotope of each element and in grains, but is held at 0.56 W/(m K).", "By the fitted force constants, the lowest optical mode at Γ is 75 cm⁻¹, moving the atoms mostly perpendicular to c, with 100% of its kinetic energy on La; and the lowest mode of the waves that double the cell, at Z, is 54 cm⁻¹, with 73% of its kinetic energy on Ba and 23% on La.", "At 600 K its phonons are strongly damped. Heat then also shifts their frequencies, which is left out, and can change the value by a third or more.", "A separate calculation of its harmonic spectrum, by frozen waves, found no imaginary mode at its own wavevectors."]}, "run_times": {"this_property": ["Drawing of randomly displaced supercells: 2 s on 4 vCPUs (AMD EPYC).", "r²SCAN single point, 64 runs: from 11 s (72 atoms, 4 k-points) to 41 s (90 atoms, 2×2×2 k-mesh) on 16 vCPUs (AMD EPYC), summing to 21 min.", "r²SCAN single point, 6 runs (54 atoms, 4 k-points): 24 to 27 s each on 4 vCPUs (AMD EPYC), summing to 2.5 min.", "r²SCAN DFPT permittivity and Born charges with their ground state (18 atoms, 48 k-points, further k-points of its own for the field's response): 14 s on 16 vCPUs (AMD EPYC).", "phono3py and FourPhonon, phonon Boltzmann transport with three-phonon scattering and randomly sampled four-phonon processes, after a fit of force constants to given forces (18 atoms, 441 three-phonon q-points): 2.7 min on 16 vCPUs (Intel Xeon).", "Together these used 6.5 vCPU-hours."]}}